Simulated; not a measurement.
{"formula": "AgTa(PO4)2", "space_group": "C2/m", "property": "band gap under pressure", "method": {"name": "r²SCAN, from cells of slightly less and more volume with the shape and atoms relaxed, at 0 K", "program": "dft", "known_error": "In our tests of r²SCAN on nine mostly stiff crystals without moments, the gap's dE/d ln V was on average 1.0 eV from the measured one and its dE/dP 7 meV per GPa, though a soft crystal's error per GPa can be many times that."}, "notes": ["The slopes leave out spin–orbit coupling, which can change them.", "The remaining notes are on the crystal's structure and ground state.", "r²SCAN puts Cu's and Ag's filled d levels too high, so such a compound's gap is typically 0.8 to 1.5 eV too narrow, and can close.", "With spin–orbit coupling a gap in r²SCAN is usually too narrow, so it needn't be nearer the real one than the gap without."], "caution": "Some of these results are doubtful; see the notes after them.", "values": {"gap_slope_with_pressure_meV_per_GPa": -202, "gap_slope_with_log_volume_eV": 2.32, "least_direct_gap_slope_with_log_volume_eV": 1.96, "hydrostatic_bulk_modulus_GPa": 11.5}, "structure": {"cell": {"a": 8.653, "b": 5.262, "c": 8.106, "beta": 99.32}, "sites": [["Ag", "2a", 0, 0, 0], ["Ta", "2c", 0, 0, 0.5], ["P", "4i", 0.3159, 0, 0.2907], ["O", "4i", 0.1984, 0, 0.417], ["O", "4i", 0.239, 0, 0.1135], ["O", "8j", 0.0778, 0.2643, 0.6653]], "relaxed_in": "r²SCAN", "starting_structure": "a calculated one from the Alexandria database"}, "ground_state": {"method": "r²SCAN", "program": "dft", "energy_above_hull_meV_per_atom": 13, "band_gap_eV": 2.68, "band_gap_with_spin_orbit_eV": 2.56, "magnetic_order": "none"}, "notes_on_the_results": {"notes": ["With 2% less and more volume (steps of 0.02 in ln V), and the shape and atoms relaxed, the pressure changes by +0.25 and −0.21 GPa, which is a bulk modulus of 11.5 GPa. Each 1% of volume changes a by 0.24%, b by 0.02% and c by 0.84%, and the angles too.", "The r²SCAN gap changes by −50 meV when squeezed and by +43 meV when stretched, so dE/d ln V is 2.32 eV and dE/dP is −202.0 meV per GPa.", "The least direct gap changes by −42 meV when squeezed and by +37 meV when stretched, so its dE/d ln V is 1.96 eV and its dE/dP is −170.8 meV per GPa.", "In this method a strain lowers the structure's energy, so it is mechanically unstable, and these results are for it with its symmetry kept."]}, "run_times": {"this_property": ["r²SCAN relaxation in a fixed cell, 7 runs (12 atoms, 240 k-points): from 12 s (2 steps) to 24 s (6 steps) on 16 vCPUs (AMD EPYC), summing to 1.9 min.", "r²SCAN single point with band energies, 3 runs (12 atoms, 63 k-points, bands at 55 k-points): 12 s each on 4 vCPUs (AMD EPYC), summing to 36 s.", "Together these used 34 vCPU-minutes."]}}